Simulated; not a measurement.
{"formula": "YAsO4", "space_group": "I4_1/amd", "property": "the gap and the moments in a hybrid functional", "method": {"name": "a hybrid functional, starting from the crystal as relaxed in r²SCAN", "program": "dft", "settings": {"hybrid": "r2SCAN0"}, "run_in": "r²SCAN0", "as_run": ["The DFT code calculated the crystal as relaxed in r²SCAN, with no atom moved, in r²SCAN0, which has 25% exact exchange at every range, with the rest of exchange and correlation from r²SCAN."], "in_general": "Bands and any moments are made self-consistent in the hybrid from the ground state's magnetic order, with atoms held and without spin–orbit coupling. The less a crystal screens, the more exact exchange it needs. In our tests against 125 nonmagnetic solids' measured gaps, HSE06 was mostly nearer where PBE0 gave under 5 eV, which averaged 0.5 too wide. PBE0 was nearer above. Beyond 6.5 eV both fell short. The DFT code gives the levels and the moments, and our own scripts find the band edges among them."}, "notes": ["The DFT code calculated the crystal as relaxed in r²SCAN, with no atom moved, in r²SCAN0, which has 25% exact exchange at every range, with the rest of exchange and correlation from r²SCAN."], "values": {"band_gap_by_r²SCAN0_in_eV": 7.29}, "structure": {"origin_choice": 2, "cell": {"a": 7.067, "c": 6.297}, "sites": [["Y", "4a", 0, 0.75, 0.125], ["As", "4b", 0, 0.25, 0.375], ["O", "16h", 0, 0.0686, 0.2008]], "relaxed_in": "r²SCAN", "starting_structure": "a calculated one from the Materials Project"}, "notes_on_the_results": {"notes": ["Band gap (r²SCAN0): 7.29 eV, direct, at Γ. r²SCAN's own gap is 4.87 eV, and direct."]}, "run_times": {"this_calculation": ["r²SCAN0 single point with band energies (12 atoms, 32 k-points, bands at 2 k-points): 14 s on 16 vCPUs (Intel Xeon)."]}}